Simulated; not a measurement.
{"formula": "K4Na2Pd(HIO6)2·8H2O", "space_group": "P-1", "property": "electric field gradients and quadrupole couplings", "method": {"name": "r²SCAN", "program": "dft", "known_error": "In our tests on 74 crystals, 83 quadrupole couplings of various elements lay typically 10% from the measured ones, and within 25% four times in five, though small ones can be far off."}, "notes": ["The gradients are for atoms at rest. Vzz is the tensor's principal value of largest size. A coupling is the size of eQVzz/h, for the isotope's tabulated quadrupole moment Q (Stone, IAEA, INDC(NDS)-0833, 2021). A site's number counts its element's sites in the structure's order.", "Spin–orbit coupling is left out, which can move the gradients at and beside I. In our tests it moved some heavy elements' by next to nothing, and Bi's in Bi₂Se₃ by over half.", "Our tests had no ²H. Where water or a CH₃, NH₃ or NH₄ group turns, a measured coupling is an average, and can be far smaller.", "The remaining notes are on the crystal's structure and ground state.", "In our tests on compounds of Rh, Ir, Pd, Pt or Au with oxygen or a halogen, the gap in r²SCAN was typically 30 to 50% narrower than HSE06's, which may itself be too wide."], "caution": "Some of these results are doubtful; see the notes after them.", "structure": {"cell": {"a": 6.726, "b": 7.205, "c": 10.805, "alpha": 93.33, "beta": 103.29, "gamma": 94.96}, "sites": [["K", "2i", 0.3939, 0.6644, 0.3912], ["K", "2i", 0.4146, 0.6798, 0.8636], ["Na", "2i", 0.2075, 0.1755, 0.7663], ["Pd", "1a", 0, 0, 0], ["H", "2i", 0.0383, 0.4713, 0.8806], ["H", "2i", 0.1209, 0.5114, 0.6293], ["H", "2i", 0.1422, 0.3534, 0.5314], ["H", "2i", 0.149, 0.3842, 1.004], ["H", "2i", 0.1909, 0.9855, 0.4309], ["H", "2i", 0.1773, 0.8739, 0.6112], ["H", "2i", 0.321, 0.639, 0.1362], ["H", "2i", 0.3553, 0.8572, 0.1401], ["H", "2i", 0.4136, 0.8937, 0.6216], ["I", "2i", 0.1556, 0.2027, 0.2588], ["O", "2i", 0.0144, 0.2966, 0.3727], ["O", "2i", 0.1022, 0.8941, 0.8537], ["O", "2i", 0.1413, 0.9577, 0.3382], ["O", "2i", 0.1587, 0.4043, 0.9167], ["O", "2i", 0.1707, 0.4223, 0.1774], ["O", "2i", 0.2021, 0.4063, 0.6197], ["O", "2i", 0.2635, 0.0712, 0.1316], ["O", "2i", 0.2914, 0.9646, 0.6024], ["O", "2i", 0.4125, 0.2639, 0.3622], ["O", "2i", 0.4259, 0.7422, 0.1393]], "relaxed_in": "r²SCAN", "starting_structure": "a measured one from the Crystallography Open Database"}, "values": {"sites": {"K1": {"Vzz_1e21_V_per_m2": 1.91, "asymmetry": 0.67, "isotope": "39K", "quadrupole_coupling_size_MHz": 2.79, "highest_NQR_line_MHz": 1.49}, "K2": {"Vzz_1e21_V_per_m2": -3.01, "asymmetry": 0.38, "isotope": "39K", "quadrupole_coupling_size_MHz": 4.39, "highest_NQR_line_MHz": 2.25}, "Na": {"Vzz_1e21_V_per_m2": 0.66, "asymmetry": 0.54, "isotope": "23Na", "quadrupole_coupling_size_MHz": 1.66, "highest_NQR_line_MHz": 0.871}, "Pd": {"Vzz_1e21_V_per_m2": null}, "H1": {"Vzz_1e21_V_per_m2": 2.93, "asymmetry": 0.15, "isotope": "2H", "quadrupole_coupling_size_MHz": 0.202, "highest_NQR_line_MHz": 0.159}, "H2": {"Vzz_1e21_V_per_m2": 3.22, "asymmetry": 0.15, "isotope": "2H", "quadrupole_coupling_size_MHz": 0.223, "highest_NQR_line_MHz": 0.175}, "H3": {"Vzz_1e21_V_per_m2": 3.2, "asymmetry": 0.14, "isotope": "2H", "quadrupole_coupling_size_MHz": 0.221, "highest_NQR_line_MHz": 0.173}, "H4": {"Vzz_1e21_V_per_m2": 3.48, "asymmetry": 0.13, "isotope": "2H", "quadrupole_coupling_size_MHz": 0.241, "highest_NQR_line_MHz": 0.188}, "H5": {"Vzz_1e21_V_per_m2": 3.36, "asymmetry": 0.12, "isotope": "2H", "quadrupole_coupling_size_MHz": 0.232, "highest_NQR_line_MHz": 0.181}, "H6": {"Vzz_1e21_V_per_m2": 3.06, "asymmetry": 0.11, "isotope": "2H", "quadrupole_coupling_size_MHz": 0.212, "highest_NQR_line_MHz": 0.164}, "H7": {"Vzz_1e21_V_per_m2": 3.8, "asymmetry": 0.1, "isotope": "2H", "quadrupole_coupling_size_MHz": 0.263, "highest_NQR_line_MHz": 0.204}, "H8": {"Vzz_1e21_V_per_m2": 3.04, "asymmetry": 0.13, "isotope": "2H", "quadrupole_coupling_size_MHz": 0.21, "highest_NQR_line_MHz": 0.165}, "H9": {"Vzz_1e21_V_per_m2": 2.94, "asymmetry": 0.11, "isotope": "2H", "quadrupole_coupling_size_MHz": 0.203, "highest_NQR_line_MHz": 0.158}, "I": {"Vzz_1e21_V_per_m2": 7.33, "asymmetry": 0.85, "Vzz_axis": "towards a neighbouring O", "isotope": "127I", "quadrupole_coupling_size_MHz": 122, "highest_NQR_line_MHz": 33.0}, "O1": {"Vzz_1e21_V_per_m2": 14.8, "asymmetry": 0.04, "isotope": "17O", "quadrupole_coupling_size_MHz": 9.16, "highest_NQR_line_MHz": 2.75}, "O2": {"Vzz_1e21_V_per_m2": 12.7, "asymmetry": 0.99, "isotope": "17O", "quadrupole_coupling_size_MHz": 7.85, "highest_NQR_line_MHz": 2.08}, "O3": {"Vzz_1e21_V_per_m2": -13.2, "asymmetry": 0.76, "isotope": "17O", "quadrupole_coupling_size_MHz": 8.15, "highest_NQR_line_MHz": 2.24}, "O4": {"Vzz_1e21_V_per_m2": -12.8, "asymmetry": 0.85, "isotope": "17O", "quadrupole_coupling_size_MHz": 7.95, "highest_NQR_line_MHz": 2.15}, "O5": {"Vzz_1e21_V_per_m2": 14.8, "asymmetry": 0.05, "isotope": "17O", "quadrupole_coupling_size_MHz": 9.18, "highest_NQR_line_MHz": 2.75}, "O6": {"Vzz_1e21_V_per_m2": -12.8, "asymmetry": 0.82, "isotope": "17O", "quadrupole_coupling_size_MHz": 7.95, "highest_NQR_line_MHz": 2.16}, "O7": {"Vzz_1e21_V_per_m2": -12.2, "asymmetry": 0.99, "isotope": "17O", "quadrupole_coupling_size_MHz": 7.55, "highest_NQR_line_MHz": 2.0}, "O8": {"Vzz_1e21_V_per_m2": -11.7, "asymmetry": 0.89, "isotope": "17O", "quadrupole_coupling_size_MHz": 7.23, "highest_NQR_line_MHz": 1.95}, "O9": {"Vzz_1e21_V_per_m2": 15.5, "asymmetry": 0.14, "isotope": "17O", "quadrupole_coupling_size_MHz": 9.62, "highest_NQR_line_MHz": 2.88}, "O10": {"Vzz_1e21_V_per_m2": -13.5, "asymmetry": 0.86, "isotope": "17O", "quadrupole_coupling_size_MHz": 8.36, "highest_NQR_line_MHz": 2.26}}}, "ground_state": {"method": "r²SCAN", "program": "dft", "energy_above_hull_meV_per_atom": 0, "magnetic_order": "none"}, "notes_on_the_results": {"notes": ["In 10²¹ V/m², Vzz comes out as −20.8 (asymmetry 0.38) at Pd. That isn't given as a value, since it's what is left of large parts that cancel, on which our codes have disagreed.", "By Löwdin's projections, I's p orbital along the axis of Vzz holds 0.85 electrons, and the two across it 0.83 each on average. These counts move charge from anions to cations, so they compare only between sites with like neighbours, and to about 0.03 electron. In our tests an imbalance of under 0.2 electron followed the gradient poorly.", "Where the asymmetry is near 1, Vzz's sign and axis say little."]}, "run_times": {"this_property": ["r²SCAN single point with electric field gradients (47 atoms, 90 k-points): 24 s on 16 vCPUs (AMD EPYC).", "r²SCAN single point (47 atoms, 90 k-points): 28 s on 16 vCPUs (AMD EPYC).", "Together these used 14 vCPU-minutes."]}}